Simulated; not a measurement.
{"formula": "CaMg2Bi2", "space_group": "P-3m1", "property": "surface energy and band edges", "of": {"face": "(1 0 -1 0)", "termination": "half a plane of Ca, with MgBi at 1.37 Å beneath it as cut"}, "method": {"name": "r²SCAN+rVV10 on a slab, with HSE06 for the band edges that are marked so", "program": "dft", "known_error": "In our tests on ten faces, ionisation energies were on average 0.4 eV off in HSE06 and 0.8 in r²SCAN, and up to 1.1 and 1.7 too low (MgO), and seven faces' affinities 0.3 and 0.4 eV off on average, and up to 0.9 and 1.2; the surface energy is untested."}, "notes": ["The band edges are the crystal's own, and leave out the face's states in the gap.", "The cut leaves half of one plane on each side, and a face that ends in a whole plane can have very different values.", "The cut breaks 8.3 Ca–Bi (3.30 Å), 5.5 Mg–Bi (2.91 Å) and 2.8 Mg–Mg (3.37 Å) bonds per nm², for the two new faces together.", "The Mg–Mg pairs were taken for bonds by their distances alone. Here those atoms are at most weakly bonded to each other, so those pairs are better read as contacts.", "The slab is bare and stoichiometric. A learned potential (PET-OMat) chose its cut and starting positions, from which r²SCAN+rVV10 relaxed it, with its middle held. A reconstruction may have been missed.", "The remaining notes are on the crystal's structure and ground state.", "The ground state's two gaps alone don't show whether spin–orbit coupling has inverted the bands.", "Without spin–orbit coupling, the gap in r²SCAN+rVV10 of a compound of Pb, Bi or Po can be far wider than the real one, as it is in PbTe and Bi₂Te₃.", "With spin–orbit coupling a gap in r²SCAN+rVV10 is usually too narrow, unless the bands are inverted, so it needn't be nearer the real one than the gap without."], "caution": "Some of these results are doubtful; see the notes after them.", "structure": {"cell": {"a": 4.735, "c": 7.652}, "sites": [["Ca", "1a", 0, 0, 0], ["Mg", "2d", "1/3", "2/3", 0.3715], ["Bi", "2d", "1/3", "2/3", 0.7591]], "relaxed_in": "r²SCAN+rVV10", "starting_structure": "a measured one from the Crystallography Open Database", "slab": {"atoms": 60, "thickness_A": 24.6, "surface_cell": {"a": 7.65, "b": 9.47, "gamma": 90.0}}}, "values": {"surface_energy_J_per_m2": 0.78, "ionisation_energy_eV": 3.21, "electron_affinity_eV": 2.16, "ionisation_energy_hse06_eV": 3.24, "electron_affinity_hse06_eV": 2.13, "gap_at_face_eV": 0.86, "empty_surface_states_below_conduction_bottom_eV": 0.19, "tensile_surface_stress_averaged_over_directions_N_per_m": -0.3, "outer_atoms_move_out_from_slab_middle_A": {"Ca": -0.45}}, "ground_state": {"method": "r²SCAN+rVV10", "program": "dft", "energy_above_hull_meV_per_atom": 0, "magnetic_order": "none"}, "notes_on_the_results": {"notes": ["The values leave out spin–orbit coupling, which takes the crystal's gap from 1.05 to 0.47 eV, and can move both band edges. If it inverts the bands, the real face may have states that cross the gap."]}, "run_times": {"this_property": ["The learned potential PET-OMat, first guess at the structure, which DFT may not use (5 atoms): 7 s on 4 vCPUs (Intel Xeon).", "The learned potential PET-OMat, screening and relaxations of candidate slabs, 3 runs (at most 128 atoms): from 22 s (1 face) to 2.4 min (12 faces) on 16 vCPUs (Intel Xeon), summing to 3.4 min.", "r²SCAN+rVV10 relaxation in a fixed cell, 7 runs (cell with vacuum): from 9 s (15 atoms, 16 k-points, 2 steps) to 49 s (60 atoms, 9 k-points, 5 steps) on 16 vCPUs, summing to 2.9 min.", "r²SCAN+rVV10 relaxation in a fixed cell (10 atoms, 16 k-points, cell with vacuum, 4 steps): 12 s on 4 vCPUs (AMD EPYC).", "r²SCAN+rVV10 single point, 7 runs (cell with vacuum): from 10 s (20 atoms, 15 k-points) to 45 s (60 atoms, 12 k-points) on 16 vCPUs (AMD EPYC), summing to 2.8 min.", "r²SCAN+rVV10 single point, 9 runs: from 5 s (5 atoms, 100 k-points) to 25 s (20 atoms, 8 k-points, cell with vacuum) on 4 vCPUs (AMD EPYC), summing to 1.9 min.", "r²SCAN+rVV10 single point with band energies, 4 runs (cell with vacuum): from 8 s (15 atoms, 25 k-points, bands at 12 k-points) to 91 s (60 atoms, 12 k-points, bands at 14 k-points) on 16 vCPUs (AMD EPYC), summing to 3.1 min.", "r²SCAN+rVV10 single point with band energies, 2 runs (5 atoms, bands at 1 k-point): 6 s (75 k-points) and 7 s (144 k-points) on 4 vCPUs (AMD EPYC).", "HSE06 single point (5 atoms, 144 k-points): 15 s on 16 vCPUs (Intel Xeon).", "HSE06 single point, 4 runs (cell with vacuum): from 30 s (10 atoms, 9 k-points) to 22 min (40 atoms, 6 k-points) on 16 vCPUs (AMD EPYC), summing to 35 min.", "Together these used 13 vCPU-hours.", "These runs were for 4 cuts of its faces together."]}}